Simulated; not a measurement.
{"formula": "GeSi3O8", "space_group": "P3_221", "property": "point defect", "of": {"defect": "Al on Ge's site"}, "method": {"name": "r²SCAN supercell at one k-point, searched from several starting structures in PBEsol, relaxed in VASP, given its energies by single points in our DFT code, corrected for its size, and set against HSE06's band edges", "program": "VASP 6.6.1 for the supercells' structures, with our DFT code for their energies, our DFT code for the band edges and the permittivity, and pydefect 0.10.1 for the correction", "known_error": "Twenty-four acceptors' levels were 0.26 eV from measured ones on average, and mostly too deep, and localised holes were up to 0.8 eV too deep; formation energies were 0.5 eV off for Schottky and Frenkel pairs, nearly all in halides, and a like calculation of neutral oxygen vacancies was 0.8 eV off. All those tests but the oxygen vacancies' had VASP's energies for the supercells, and not our DFT code's. The cells weren't relaxed again in our DFT code, which would usually change the energies only slightly. A capture's relaxation and emission peak are more sensitive to that."}, "notes": ["Charges from +3 to −1 were calculated, in a supercell of 72 atoms whose images lie 9.9 Å apart. There, at one mean-value k-point, away from Γ, VASP relaxed 15 defect structures with PBEsol, and then, with r²SCAN, the best at each charge that the defect held. A relaxation stops, often at its first step in the second functional, once it is predicted to gain under 4 meV more in the first or 8 meV in the second, and that gain is counted. One that runs out of steps may have up to 50 meV left. The size correction (after Kumagai and Oba) uses a static permittivity of 4.7 to 5.0 by axis.", "The remaining notes are on the crystal's structure and ground state.", "The gap in r²SCAN is typically 20 to 30% too narrow, by our tests."], "caution": "Some of these results are doubtful; see the notes after them.", "structure": {"cell": {"a": 9.877, "c": 5.465}, "sites": [["Ge", "3a", 0.2359, 0, "2/3"], ["Si", "3a", 0.7296, 0, "2/3"], ["Si", "6c", 0.232, 0.5026, 0.6811], ["O", "6c", 0.0582, 0.8527, 0.5585], ["O", "6c", 0.0658, 0.3701, 0.5717], ["O", "6c", 0.1408, 0.7072, 0.2306], ["O", "6c", 0.2095, 0.6407, 0.7957]], "relaxed_in": "r²SCAN", "starting_structure": "an ordered model of a disordered alloy, made by putting other elements into a structure from the Materials Project or the Crystallography Open Database and relaxing it with the learned potential PET-OMat"}, "values": {"host_band_gap_eV": 6.97, "stable_charges": [0, -1], "further_charges_may_be_stable": true, "transition_levels": [{"charges": "0/-1", "above_valence_band_eV": 2.46, "below_conduction_band_eV": 4.51, "kind": "hole localised at the defect"}], "formation_energy_with_fermi_level_at_valence_band_top_eV": {"0": 1.58, "-1": 4.04}, "formation_energy_with_fermi_level_in_mid_gap_eV": 0.56, "growth_for_these_energies": {"favours_the_defect": "most", "chemical_potentials_from_elements_at_0_K_eV": {"Al": -6.67, "Ge": -3.25}, "in_equilibrium_with": ["the phases into which the crystal would decompose, in its place", "O₂ gas at 1000 K and 1 bar", "solid SiO₂ from the Materials Project", "solid Al₂GeO₅ (structure by analogy)"]}, "unpaired_electrons": {"0": 1, "-1": 0}, "capture_of_a_carrier": {"charge_before": 0, "captures": "electron", "zero_phonon_line_eV": 4.51, "relaxation_energy_eV": 1.37, "mean_phonon_energy_meV": 89, "huang_rhys_factor": 15.4, "classical_barrier_to_nonradiative_capture_eV": 1.79, "emission_peak_if_radiative_eV": 3.13, "emission_width_at_300_K_eV": 0.85}}, "ground_state": {"method": "r²SCAN", "program": "our DFT code", "energy_above_hull_meV_per_atom": 22, "magnetic_order": "none"}, "notes_on_the_results": {"notes": ["Aligned by the mean electrostatic potential, HSE06's valence-band top lies 0.87 eV below r²SCAN's, and its conduction-band bottom 0.35 eV above r²SCAN's, whose gap is 5.75 eV with the supercell's settings. Unless it is said below, a deep level stays put while those edges move, so its depth changes by that edge's shift.", "The formation energies and levels are from single points in our DFT code with r²SCAN, at the same k-point, on the structures that VASP relaxed: the perfect cell's and the defect's at charges of +3, +1, 0 and −1, and also as the trapped hole distorts it. The elements' energies are our DFT code's too, as the chemical potentials are. The structures, the spins, the orbitals that decide which states count and the relaxation that follows a capture are VASP's. So are r²SCAN's own gap and band edges above, and the energy by which the perfect crystal traps a carrier, which therefore compares only roughly with the energies here. Any other structure's energy is VASP's, plus the two codes' difference at the nearest of those charges.", "At the level (0/−1) the hole is localised on a single O (one with 1 Al and 1 Si neighbours). Its energy is taken from the orbital that it empties, in the distorted cell with that orbital filled, since r²SCAN would spread it out, and moves with the valence-band top from r²SCAN to HSE06. It isn't known whether the defect can turn positive, since no starting structure put a second hole into the first one's distortion.", "At a charge of −1, it has 4 O at 1.73 Å, where Ge had 4 O at 1.73 Å. At a charge of 0 the defect has the localised hole. 84% of its orbital is on one O. The O's bond to Si, of 1.58 Å, lengthens by 0.11 Å, and its bond to Al, of 1.73 Å, lengthens by 0.15 Å.", "These energies put the crystal 22 meV per atom above its competing phases of other formulas, which is within the functional's error, so it is taken as level with them, which narrows the chemical potentials' range or fixes them.", "At a charge of 0 the defect can capture an electron from the conduction-band bottom, which frees 4.51 eV. The atoms then move, by 1.6 amu^½ Å in mass-weighted distance, and give 1.37 eV to phonons, so the emission peaks at 3.13 eV. Of that relaxation, 0.37 eV is the correction for the cell's size, mostly for the ions' polarisation beyond it. The motion and its forces are only those within the cell. By the forces that set off that motion, the phonons' mean energy is 89 meV, and so the Huang–Rhys factor is 15. That makes the band 0.82 eV wide at half its height in the cold, and 0.85 eV at 300 K. The two states' parabolas cross 1.8 eV up, which is the classical barrier to capture without light. Any error in HSE06's gap passes into these energies. Stiff modes rule the phonons' mean energy, so the Huang–Rhys factor is a lower bound. The electron is taken from its band's edge, though by this method it first traps itself in this crystal, by 0.86 eV, which would lower the zero-phonon line by as much. In our tests in GaN, this method's emission peaks were 0.15 to 0.9 eV too low.", "These further numbers aren't settled. A state at a charge of +1 isn't counted, since this method can't put a further, loosely held hole on the same footing as the trapped first one. If it is counted, then by r²SCAN's own states, at +3, +2, +1, 0 and −1, without the trapped one, (+1/0) lies 0.74 eV above the valence-band top.", "By this method a hole also traps itself in the perfect crystal, by 0.75 eV, so no more than the rest of its depth binds it to the defect.", "O₂ is taken as no richer than at 1000 K and 1 bar, and all else is at 0 K. With the Fermi level less than 2.93 eV below the conduction-band bottom its energy is below zero, so it would form until it had pushed the Fermi level back.", "Only the nearest neighbours are listed, so longer bonds may be left out. HSE06 often makes so wide a gap too narrow, by a few tenths of an eV or, in the widest, by over 2 eV, so levels may lie further from one edge or both than is given, and one just inside the true gap may be missed. The edges' error also passes into the formation energies of charged states, and of those with a shallow or localised carrier."]}, "run_times": {"this_property": ["Our DFT code, r²SCAN single point, 7 runs: from 16 s (72 atoms, 1 k-point) to 72 s (72 atoms, 1 k-point, spin-polarised) on 4 vCPUs, summing to 4.7 min.", "Our DFT code, HSE06 single point with band energies (36 atoms, 16 k-points, bands at 1 k-point): 73 s on 16 vCPUs (AMD EPYC).", "Our DFT code, r²SCAN single point with band energies, 2 runs (36 atoms, 45 k-points): 38 s (bands at 4 k-points) and 58 s (bands at 12 k-points) on 4 vCPUs.", "Our DFT code, r²SCAN DFPT Γ-point phonons, permittivity and Born charges with their ground state (36 atoms, 36 k-points, 36-point k-mesh for the density and further k-points of its own for the field's response): 1.9 min on 16 vCPUs (AMD EPYC).", "pydefect, finite-size charge corrections, 24 runs: 2 to 4 s each on 4 vCPUs (AMD EPYC), summing to 70 s.", "Its runs, timed or not, include those on the perfect crystal, and any on an element, but not those behind its hull of competing phases."]}}